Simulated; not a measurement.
{"material": "amorphous Y₀.₆Be₀.₄O₁.₃ on 4H-SiC", "family": "amorphous insulators on GaN and silicon carbide", "design": {"channel": "4H-SiC", "host": "Y", "guest": "Be", "share": 0.4, "nitrogen": 0}, "what": "one cell of amorphous Y₀.₆Be₀.₄O₁.₃", "formula": "Be20Y30O65", "method": "Quenched from the melt with the learned potential PET-MAD, which also gave the vibrations, and relaxed with its cell in r²SCAN (our DFT code). The gap with vibrations is from one snapshot, so its difference from the gap at rest is noisy. A gap is at Γ. It passes over one filled level for every 20 anions, and up to as many empty ones that are spread over fewer than ten atoms. The optical permittivity is from r²SCAN in VASP.", "check_against_measurements": {"summary": "Barriers for holes were compared with 18 photoemission values from three groups, mostly of simple oxides on GaN. A change of insulator within one group's values was 0.63 eV off, against 1.03 eV for predicting no change, but among the metal oxides alone it was hardly better than predicting no change. Barriers for electrons failed the same check (1.6 eV off, no better than no change), and oxynitrides, the interface's own dipole and the other properties are unchecked.", "properties": {"barrier for holes": {"bar": "missed, with an error in a change of 0.63 eV, where 0.5 was allowed and predicting no change gives 1.03", "least_change_taken_as_resolved": "0.65 eV"}}, "failed": {"barrier for electrons": "an error in a change of 1.63 eV, against a bar of 0.50 and 1.60 for predicting no change"}}, "known_limit": "Against 12 measured cases on GaN and SiC, ten of this method's conduction edges were within about 0.8 eV, as often high as low. MgO's was about 3 eV too low, and that of an oxide of Al and Ti 1.5 eV too high. So a change in the barrier for electrons between insulators was no better than predicting none.", "caveats": ["By our own rule, a cell is partly crystallised if its cations' strongest Bragg peak is over half a perfect crystal's. Glassy ones have 0.15 to 0.4 of it, and some lie between.", "The hybrid's gaps of these glasses can miss those of real films by about 2 eV either way. Silica's is 9.9 eV against a measured 8.9 (Afanas'ev and Stesmans, 2000), and MgO's barriers on GaN are 2.3 eV for holes and 0.1 for electrons, against a measured 1.2 and 2.8 (Supardan and colleagues, 2019)."], "quench_ps": 14.4, "partly_crystallised": false, "density_g_cm3": 4.444, "optical_permittivity_zz": 3.525, "gap_ev": {"r2scan": 4.487, "hse06": 5.518, "dielectric_dependent_pbe0": 6.572, "dielectric_dependent_pbe0_with_vibrations": 6.261}, "cations": {"Be": {"anions_around": 3.6, "median_bond_angstrom": 1.611}, "Y": {"anions_around": 6.733, "median_bond_angstrom": 2.307}}, "largest_force_left_ev_angstrom": 0.031, "structure_from_learned_potential": {"lattice_angstrom": [[11.346, 0.0, 0.0], [0.0, 11.346, 0.0], [0.0, 0.0, 11.346]], "sites_fractional": [["O", 0.2989, 0.791, 0.3663], ["O", 0.0633, 0.7001, 0.4208], ["Y", 0.796, 0.5422, 0.5471], ["O", 0.5422, 0.8642, 0.8233], ["Y", 0.9394, 0.1472, 0.9013], ["Be", 0.9777, 0.5916, 0.3724], ["Be", 0.0894, 0.5058, 0.1381], ["Y", 0.2187, 0.2873, 0.757], ["O", 0.5646, 0.1388, 0.2943], ["Y", 0.0971, 0.2062, 0.2083], ["O", 0.7819, 0.0575, 0.5145], ["Y", 0.7156, 0.2226, 0.7067], ["Y", 0.4664, 0.8361, 0.0172], ["O", 0.9845, 0.7788, 0.0832], ["Be", 0.4358, 0.6024, 0.2171], ["Y", 0.807, 0.6902, 0.0537], ["Be", 0.1103, 0.8069, 0.4981], ["O", 0.5176, 0.2844, 0.0329], ["O", 0.1639, 0.1451, 0.3801], ["Be", 0.0624, 0.0407, 0.4332], ["O", 0.7837, 0.8315, 0.8283], ["Be", 0.306, 0.0139, 0.8105], ["O", 0.6234, 0.0473, 0.7246], ["Be", 0.5398, 0.0087, 0.8373], ["O", 0.8328, 0.6145, 0.368], ["O", 0.7691, 0.4226, 0.7843], ["Be", 0.8937, 0.062, 0.6067], ["Y", 0.424, 0.7165, 0.4962], ["O", 0.7696, 0.7909, 0.2202], ["O", 0.6792, 0.3733, 0.3642], ["O", 0.0203, 0.1073, 0.5505], ["O", 0.1373, 0.9053, 0.1918], ["O", 0.5341, 0.8881, 0.5117], ["Be", 0.3331, 0.5451, 0.6854], ["O", 0.3113, 0.9292, 0.9305], ["O", 0.4183, 0.0981, 0.8061], ["O", 0.1248, 0.7748, 0.6339], ["O", 0.2632, 0.1108, 0.1416], ["O", 0.0488, 0.3153, 0.8957], ["Y", 0.4551, 0.0538, 0.6133], ["Y", 0.9638, 0.762, 0.7593], ["Y", 0.1119, 0.9832, 0.6653], ["Y", 0.1186, 0.5664, 0.5768], ["Y", 0.6187, 0.9139, 0.3191], ["O", 0.7558, 0.212, 0.9113], ["O", 0.9506, 0.9915, 0.3637], ["O", 0.2123, 0.5735, 0.7475], ["O", 0.4925, 0.6765, 0.3173], ["Y", 0.9821, 0.2942, 0.5156], ["O", 0.3805, 0.0825, 0.433], ["Y", 0.3811, 0.1495, 0.9965], ["Be", 0.3962, 0.7724, 0.2678], ["Y", 0.7025, 0.3861, 0.9778], ["O", 0.8157, 0.9914, 0.0029], ["O", 0.7479, 0.0304, 0.2328], ["O", 0.1455, 0.9345, 0.4699], ["O", 0.5363, 0.0234, 0.9872], ["O", 0.0782, 0.3807, 0.66], ["Y", 0.2827, 0.7559, 0.7888], ["Be", 0.274, 0.1708, 0.4607], ["O", 0.395, 0.4252, 0.7367], ["Y", 0.1378, 0.7249, 0.2407], ["O", 0.1489, 0.6077, 0.0621], ["Y", 0.8423, 0.4302, 0.2568], ["O", 0.5735, 0.2339, 0.5472], ["O", 0.981, 0.9554, 0.8498], ["O", 0.2724, 0.3171, 0.9467], ["O", 0.7949, 0.3257, 0.5478], ["Y", 0.4089, 0.4606, 0.9611], ["O", 0.9339, 0.2647, 0.3188], ["O", 0.9471, 0.628, 0.9118], ["O", 0.3033, 0.9377, 0.6911], ["Y", 0.7003, 0.8769, 0.6304], ["Be", 0.0506, 0.6941, 0.9845], ["O", 0.0194, 0.5566, 0.2405], ["O", 0.014, 0.0939, 0.08], ["Be", 0.1443, 0.3386, 0.9885], ["O", 0.4505, 0.8906, 0.2152], ["O", 0.4059, 0.2968, 0.3641], ["O", 0.8003, 0.5073, 0.0889], ["Y", 0.9546, 0.4652, 0.806], ["Be", 0.6582, 0.3489, 0.5023], ["Be", 0.2763, 0.654, 0.0486], ["Y", 0.54, 0.3368, 0.2274], ["Be", 0.4641, 0.1733, 0.3756], ["Be", 0.8622, 0.9431, 0.4628], ["Be", 0.8536, 0.9271, 0.8948], ["O", 0.603, 0.4629, 0.5671], ["O", 0.1816, 0.0952, 0.8219], ["O", 0.4237, 0.6602, 0.6859], ["Y", 0.9119, 0.9412, 0.1812], ["Be", 0.6561, 0.8163, 0.8792], ["O", 0.2928, 0.222, 0.5865], ["O", 0.9418, 0.5961, 0.6643], ["Y", 0.7567, 0.1762, 0.3589], ["O", 0.1209, 0.7758, 0.8941], ["O", 0.9824, 0.4787, 0.4544], ["O", 0.6387, 0.7565, 0.9972], ["O", 0.8862, 0.1472, 0.7159], ["O", 0.769, 0.8386, 0.4368], ["Be", 0.7946, 0.7419, 0.3431], ["Y", 0.2777, 0.9821, 0.2998], ["O", 0.1114, 0.3758, 0.1144], ["O", 0.9113, 0.9145, 0.6127], ["O", 0.3316, 0.6919, 0.1677], ["Y", 0.1308, 0.9474, 0.9972], ["O", 0.698, 0.6821, 0.6417], ["O", 0.4487, 0.4899, 0.1529], ["Y", 0.4232, 0.3722, 0.5421], ["Y", 0.5839, 0.5597, 0.7344], ["Y", 0.6819, 0.115, 0.0681], ["O", 0.578, 0.5102, 0.9143], ["O", 0.7295, 0.2868, 0.1578], ["O", 0.3138, 0.5382, 0.533], ["O", 0.3612, 0.6624, 0.9479]]}, "structure_after_r2scan": {"lattice_angstrom": [[11.078, -0.078, -0.115], [-0.078, 11.409, 0.109], [-0.115, 0.109, 11.496]], "sites_fractional": [["O", 0.3029, 0.7879, 0.3715], ["O", 0.061, 0.7054, 0.4163], ["Y", 0.7921, 0.54, 0.5381], ["O", 0.5214, 0.8668, 0.8327], ["Y", 0.9508, 0.1406, 0.8916], ["Be", 0.9761, 0.5961, 0.3701], ["Be", 0.0899, 0.507, 0.138], ["Y", 0.2234, 0.2855, 0.7576], ["O", 0.5752, 0.1452, 0.3177], ["Y", 0.105, 0.2069, 0.2037], ["O", 0.7649, 0.0481, 0.5023], ["Y", 0.7134, 0.2208, 0.7072], ["Y", 0.4641, 0.8431, 0.0311], ["O", 0.9955, 0.7809, 0.066], ["Be", 0.4409, 0.6023, 0.2203], ["Y", 0.8099, 0.6894, 0.0459], ["Be", 0.108, 0.8098, 0.4954], ["O", 0.5204, 0.2877, 0.0367], ["O", 0.1668, 0.1478, 0.3797], ["Be", 0.0609, 0.0492, 0.4307], ["O", 0.7713, 0.8254, 0.8233], ["Be", 0.2925, 0.0208, 0.8197], ["O", 0.6149, 0.0465, 0.7301], ["Be", 0.5309, 0.011, 0.8428], ["O", 0.8276, 0.6135, 0.365], ["O", 0.7609, 0.4205, 0.7795], ["Be", 0.8812, 0.0602, 0.5959], ["Y", 0.4389, 0.7073, 0.5001], ["O", 0.8037, 0.7795, 0.2093], ["O", 0.6818, 0.3713, 0.3619], ["O", 0.0092, 0.1108, 0.5442], ["O", 0.1349, 0.9071, 0.1967], ["O", 0.5253, 0.8867, 0.5258], ["Be", 0.336, 0.5451, 0.688], ["O", 0.3056, 0.9446, 0.9448], ["O", 0.4073, 0.107, 0.8112], ["O", 0.1201, 0.7751, 0.6295], ["O", 0.2801, 0.1239, 0.1599], ["O", 0.048, 0.3158, 0.8909], ["Y", 0.4405, 0.0486, 0.6243], ["Y", 0.9641, 0.7562, 0.7581], ["Y", 0.1009, 0.9834, 0.6619], ["Y", 0.1183, 0.5736, 0.5779], ["Y", 0.6028, 0.9495, 0.3458], ["O", 0.7667, 0.2157, 0.9082], ["O", 0.9422, 0.006, 0.3584], ["O", 0.2156, 0.5756, 0.748], ["O", 0.4972, 0.6719, 0.3216], ["Y", 0.9957, 0.2997, 0.509], ["O", 0.3916, 0.0785, 0.4408], ["Y", 0.3786, 0.1506, 0.0025], ["Be", 0.4023, 0.7727, 0.2759], ["Y", 0.7052, 0.3829, 0.9807], ["O", 0.8197, 0.9845, 0.9948], ["O", 0.7425, 0.0261, 0.2242], ["O", 0.1408, 0.9388, 0.4693], ["O", 0.5369, 0.0282, 0.9872], ["O", 0.0812, 0.3829, 0.6597], ["Y", 0.2967, 0.7564, 0.79], ["Be", 0.2912, 0.1857, 0.4468], ["O", 0.3987, 0.4232, 0.7359], ["Y", 0.1424, 0.7252, 0.2415], ["O", 0.1532, 0.6071, 0.063], ["Y", 0.8436, 0.4346, 0.2556], ["O", 0.5646, 0.2284, 0.5375], ["O", 0.9779, 0.9439, 0.8408], ["O", 0.2734, 0.3182, 0.9483], ["O", 0.8001, 0.3168, 0.5463], ["Y", 0.4104, 0.4649, 0.9694], ["O", 0.9476, 0.2757, 0.3146], ["O", 0.9491, 0.6212, 0.9069], ["O", 0.2916, 0.9413, 0.7054], ["Y", 0.6971, 0.873, 0.6292], ["Be", 0.0576, 0.6884, 0.9773], ["O", 0.0227, 0.5577, 0.2411], ["O", 0.0209, 0.094, 0.0733], ["Be", 0.1425, 0.3422, 0.9859], ["O", 0.4539, 0.8956, 0.2276], ["O", 0.3943, 0.2865, 0.3772], ["O", 0.8009, 0.5071, 0.0878], ["Y", 0.9534, 0.4619, 0.8002], ["Be", 0.6616, 0.34, 0.4963], ["Be", 0.2817, 0.6558, 0.053], ["Y", 0.5346, 0.3243, 0.2324], ["Be", 0.49, 0.1808, 0.4172], ["Be", 0.8536, 0.9409, 0.4542], ["Be", 0.8478, 0.9216, 0.8857], ["O", 0.6047, 0.4523, 0.564], ["O", 0.165, 0.0992, 0.8187], ["O", 0.4311, 0.6559, 0.6895], ["Y", 0.9122, 0.9371, 0.1794], ["Be", 0.6419, 0.8165, 0.8808], ["O", 0.2905, 0.2221, 0.5844], ["O", 0.937, 0.5942, 0.6617], ["Y", 0.7792, 0.1719, 0.3445], ["O", 0.128, 0.7691, 0.8854], ["O", 0.9828, 0.4844, 0.4541], ["O", 0.635, 0.7632, 0.0023], ["O", 0.8755, 0.1292, 0.7126], ["O", 0.759, 0.8385, 0.4219], ["Be", 0.7902, 0.7411, 0.3342], ["Y", 0.2781, 0.9844, 0.3102], ["O", 0.1086, 0.3785, 0.1092], ["O", 0.9032, 0.9122, 0.6025], ["O", 0.3393, 0.6987, 0.1689], ["Y", 0.1197, 0.9321, 0.9956], ["O", 0.6862, 0.6787, 0.6252], ["O", 0.4473, 0.4876, 0.1607], ["Y", 0.4182, 0.3751, 0.5446], ["Y", 0.5913, 0.5451, 0.734], ["Y", 0.6928, 0.1126, 0.0589], ["O", 0.5818, 0.5119, 0.9167], ["O", 0.733, 0.281, 0.1599], ["O", 0.3143, 0.5403, 0.5359], ["O", 0.3668, 0.6666, 0.9546]]}, "run_times": ["r²SCAN and HSE06 on the channel's crystal in our DFT code (8 atoms): 8 s on 16 vCPUs (Intel Xeon).", "melt, quench and vibrations of the glass with PET-MAD, 6 runs (115 atoms): 3,031 to 3,134 s each on 4 vCPUs (AMD EPYC).", "r²SCAN relaxation of the glass in our DFT code, 6 runs (115 atoms): 94 to 575 s each on 16 vCPUs (AMD EPYC, Intel Xeon).", "levels of the glass in our DFT code, once with HSE06 and twice with dielectric-dependent PBE0, 6 runs (115 atoms): 187 to 398 s each on 16 vCPUs (AMD EPYC, Intel Xeon).", "melt and quench of the insulator on the channel with PET-MAD, 10 runs (288 atoms): 1,292 to 1,453 s each on 16 vCPUs (AMD EPYC).", "r²SCAN relaxation of the stack in our DFT code, 10 runs (384 atoms): 133 to 909 s each on 16 vCPUs (AMD EPYC, Intel Xeon)."]}